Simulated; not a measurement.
{"series": "The resistance of the Σ53 (950)[001] symmetric tilt boundary in cubic conductors", "what_changes": "the conductor, and with it any crystal structure and the boundary's lowest form, such as which element lies on its plane", "about": "These values are gathered from the members' own records, and the series may have further members that aren't given here. A pair of members is compared in the methods that have both. The methods disagree on it if two put it in opposite orders, each by more than any stated margin, and it's otherwise too close to tell if one is within that margin. Signs are counted likewise. A percentage is null where the mean size is within the margin. Agreement between methods doesn't show that they're right.", "quantities": [{"quantity": "the specific resistance at 300 K, in fΩ m²", "methods_and_checks": [{"for": ["Cu (fcc)", "Al (fcc)", "Mo (bcc)"], "about": "Landauer transmission from plane-wave DFT, in r²SCAN, PBEsol and LAK (the meta-GGA of Lebeda, Aschebrock and Kümmel), across one flat, ordered boundary that r²SCAN relaxed from potentials' proposals. The resistance leaves out the perfect crystals' ballistic one. This method missed its lab check. As a share of what measured polycrystals show for each boundary crossed, which is itself uncertain by up to twofold, the median resistance of clean coincidence boundaries was about 90% in Al, 20% in Cu and 20% in Ni. Against less certain measurements it was about 50% in Au and 80% in Mo. Aluminium's coherent twin resisted 9 times as much as in its one measurement, in each of two programs. Earlier studies by this method missed too, as real boundaries in bulk metals resisted more than the calculated ones."}, {"for": ["Ta (bcc)", "W (bcc)"], "about": "Landauer transmission from plane-wave DFT, in r²SCAN, PBEsol, LAK (the meta-GGA of Lebeda, Aschebrock and Kümmel) and PBEsol+SOC (with spin–orbit coupling), across one flat, ordered boundary that r²SCAN relaxed from potentials' proposals. The resistance leaves out the perfect crystals' ballistic one. This method missed its lab check. As a share of what measured polycrystals show for each boundary crossed, which is itself uncertain by up to twofold, the median resistance of clean coincidence boundaries was about 90% in Al, 20% in Cu and 20% in Ni. Against less certain measurements it was about 50% in Au and 80% in Mo. Aluminium's coherent twin resisted 9 times as much as in its one measurement, in each of two programs. Earlier studies by this method missed too, as real boundaries in bulk metals resisted more than the calculated ones."}], "members": [{"member": "Cu (fcc)", "r²SCAN": 0.138, "PBEsol": 0.136, "LAK": 0.142}, {"member": "Al (fcc)", "r²SCAN": 0.408, "PBEsol": 0.369, "LAK": 0.418}, {"member": "Mo (bcc)", "r²SCAN": 0.824, "PBEsol": 0.785, "LAK": 0.873}, {"member": "Ta (bcc)", "note": "The bicrystal in which it was searched was distorted even in its grains' middles, so thicker grains may have another form.", "r²SCAN": 0.684, "PBEsol": 0.644, "LAK": 0.745, "PBEsol+SOC": 0.655}, {"member": "W (bcc)", "note": "In the transmission's longer slab r²SCAN leaves a force of 0.11 eV/Å on a relaxed atom.", "r²SCAN": 1.26, "PBEsol": 1.15, "LAK": 1.5, "PBEsol+SOC": 1.44}], "agreement": {"margin": 0.02, "all methods": {"on_each_member's_sign": {"agree": 5, "disagree": 0}, "on_each_pair's_order": {"agree": 10, "disagree": 0}}, "PBEsol against r²SCAN": {"on_each_member's_sign": {"agree": 5, "disagree": 0}, "on_each_pair's_order": {"agree": 10, "disagree": 0}, "mean_difference": -0.046, "mean_absolute_difference_as_percent_of_the_mean_size": 6.9, "mean_absolute_difference_in_changes_between_members_as_percent_of_their_mean_size": 8.2}, "LAK against r²SCAN": {"on_each_member's_sign": {"agree": 5, "disagree": 0}, "on_each_pair's_order": {"agree": 10, "disagree": 0}, "mean_difference": 0.0728, "mean_absolute_difference_as_percent_of_the_mean_size": 11.0, "mean_absolute_difference_in_changes_between_members_as_percent_of_their_mean_size": 19.7}, "PBEsol+SOC against r²SCAN": {"on_each_member's_sign": {"agree": 2, "disagree": 0}, "on_each_pair's_order": {"agree": 1, "disagree": 0}, "mean_difference": 0.0755, "mean_absolute_difference_as_percent_of_the_mean_size": 10.8, "mean_absolute_difference_in_changes_between_members_as_percent_of_their_mean_size": 36.3}}}]}